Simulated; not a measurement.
{"formula": "Ta2NbAu", "space_group": "P4/mmm", "property": "Bader charges", "method": {"name": "r²SCAN, with Bader's analysis of the density", "program": "our DFT code", "known_error": "In our tests on over 100 crystals, our DFT code's and VASP's mean charges of an element differed by 0.01 e in the median, and by about 0.3 e at most, in perchlorates, where our DFT code's match a calculation with all the electrons."}, "notes": ["A Bader charge is not an oxidation state: in a salt it's usually smaller, and in an alloy it also counts how the atoms share the space.", "Our own script averages the atoms' charges, and gives any maximum of the density on a bond between two like atoms of a non-metal or metalloid to those atoms.", "Electrons between the atoms, as in an electride, count as an atom's unless the density has a maximum there.", "The values leave out spin–orbit coupling."], "structure": {"cell": {"a": 3.374, "c": 6.236}, "sites": [["Ta", "2g", 0, 0, 0.2398], ["Nb", "1c", 0.5, 0.5, 0], ["Au", "1d", 0.5, 0.5, 0.5]], "relaxed_in": "r²SCAN", "starting_structure": "a calculated one from the Alexandria database"}, "values": {"mean_charges_e": {"Ta": 0.6, "Nb": 0.2, "Au": -1.41}, "mean_basin_volumes_Å3": {"Ta": 16.5, "Nb": 16.1, "Au": 21.8}}, "ground_state": {"method": "r²SCAN", "program": "our DFT code", "energy_above_hull_meV_per_atom": 67, "magnetic_order": "none"}, "run_times": {"this_property": ["Our DFT code, r²SCAN single point with Bader charges (4 atoms, 3,072 k-points): 22 s on 4 vCPUs (AMD EPYC)."]}}